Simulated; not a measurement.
{"formula": "In2NpCl8", "space_group": "C2/m", "property": "relaxed structure and formation energy", "method": {"name": "r²SCAN+rVV10", "program": "dft", "known_error": "On compounds of Pa to Cm in our tests, with or without rVV10, it missed over 50 measured formation enthalpies by 0.07 to 0.08 eV per atom and 147 volumes by 2.2% on average."}, "notes": ["A learned potential took the relaxation's first steps, and DFT finished it. No distortion of lower symmetry was looked for, except any that an order of spins or orbitals brings, so the crystal may be unstable against one.", "The hull is built from a list of measured and predicted phases of these elements, in the same method. Most of those were relaxed by a learned potential and then loosely by DFT, which in a few left the potential's cell as it was.", "In our tests the cohesive energies of Th to Cm missed by up to 1 eV per atom.", "A label such as Cl1 counts that element's sites, in the structure's order.", "The formation energy is relative to fcc In, α-Np and Cl₂ molecules.", "Our list of phases has no other structure of this formula, so none was compared.", "A partly filled 5f shell has several states in r²SCAN, and a calculation can end in one that is up to 0.1 eV per atom above the lowest, with another gap and another ranking of the magnetic orders.", "The moments on neptunium are the spins alone, without the orbital moment, which opposes the spin and is usually as large or larger. The real moments on neptunium, and their order, may be quite different, or they may vanish.", "Neptunium has no stable isotope, so this crystal is radioactive.", "r²SCAN+rVV10 can choose the wrong magnetic order, or give one to a crystal that really has none."], "caution": "Some of these results are doubtful; see the notes after them.", "structure": {"cell": {"a": 9.901, "b": 6.953, "c": 9.644, "beta": 100.24}, "sites": [["In", "4i", 0.0898, 0, 0.4079], ["Np", "2a", 0, 0, 0], ["Cl", "4i", 0.2532, 0, 1.0013], ["Cl", "4i", 0.3317, 0, 0.4548], ["Cl", "8j", 0.0369, 0.2504, 0.2169]], "relaxed_in": "r²SCAN+rVV10", "before_relaxation": {"source": "a calculated one from the Alexandria database", "space_group": "C2/m", "cell": {"a": 10.569, "b": 7.591, "c": 9.656, "beta": 98.95}, "sites": [["In", "4i", 0.0889, 0, 0.4076], ["Np", "2a", 0, 0, 0], ["Cl", "4i", 0.2352, 0, 0.9915], ["Cl", "4i", 0.3153, 0, 0.4567], ["Cl", "8j", 0.0364, 0.2327, 0.2157]]}}, "values": {"formation_energy_eV_per_atom": -1.656, "energy_above_hull_meV_per_atom": 155, "cohesive_energy_eV_per_atom": 3.54, "band_gap_eV": 1.38, "gap_is_direct": false, "least_direct_gap_eV": 1.42, "density_g_per_cm3": 3.81, "volume_Å3_per_atom": 29.7, "magnetic_order": "ferromagnetic", "kind_of_order_is_decided_in_this_method": false, "net_moment_μB_per_formula_unit": 3.0, "dimensions_of_bonding": 1, "is_polar": false, "nearest_neighbours_Å": {"In–Cl": 2.36, "Np–Cl": 2.51}, "neighbours": {"In": "3 Cl (1 at 2.36 and 2 at 2.52 Å) and 1 In at 2.73 Å [InCl₃, with angles of 87 and 102°]", "Np": "6 Cl (2 at 2.51 and 4 at 2.70 Å) [NpCl₆ octahedron, angles 80 to 100°]", "Cl1": "1 Np at 2.51 Å", "Cl2": "1 In at 2.36 Å", "Cl3": "1 In at 2.52 Å and 1 Np at 2.70 Å"}, "shortest_distances_of_other_pairs_Å": {"In–Np": 3.88}, "lowest_mixture_of_other_formulas": [{"formula": "InCl3", "space_group": "C2/m", "share_of_atoms": 0.515, "formation_energy_eV_per_atom": -1.461, "structure_is_by_analogy": true}, {"formula": "NpCl3", "space_group": "P6_3/m", "share_of_atoms": 0.364, "formation_energy_eV_per_atom": -2.533, "structure_is_from": "the Materials Project"}, {"formula": "In7Cl9", "space_group": "Pa-3", "share_of_atoms": 0.121, "formation_energy_eV_per_atom": -1.137, "structure_is_from": "the Materials Project"}], "energy_above_that_mixture_meV_per_atom": 155}, "notes_on_the_results": {"notes": ["The lowest orders that were compared lie within 1 meV per magnetic atom of each other, so in this method the crystal would order only below about 10 K, if at all, unless other pairs of spins couple more strongly.", "Through its 3 Cl, In shares an edge with 1 Np. Through its 6 Cl, Np shares edges with 2 In.", "The strongest bonds, judged by their lengths, form chains, and the shortest contact between those is Cl–Cl at 3.29 Å.", "The magnetic order is undecided, since the lowest states are too close to rank with confidence.", "The gap depends on the order: in r²SCAN+rVV10 and on the same k-points, another state, with opposed spins and no net moment, has a gap that is 0.15 eV wider.", "The band gap is indirect, from the zone-boundary point k = (0, 0, 0.5) to the zone-boundary point k = (1, 0, 0). Both edges of the gap belong to the majority spin. The least direct gap within one spin lies at Γ. r²SCAN puts the filled 5f levels of neptunium too high and the empty ones too low, so the real gap may be much wider than r²SCAN's, as it was by 1.5 to 2 eV in our tests of three dioxides. Here k is in the reciprocal axes of the conventional cell.", "Its bands and formation energy have no values with spin–orbit coupling, since the further runs for that didn't find the crystal's gap again, even without the coupling. In r²SCAN+rVV10 their gaps are 1.38 eV with it and 1.46 eV without it, on their own k-mesh."]}, "run_times": {"relaxation_and_ground_state": ["The learned potential PET-OMat, first guess at the structure, which DFT may not use (11 atoms): 9 s on 4 vCPUs (AMD EPYC).", "r²SCAN+rVV10 single point, 5 runs (11 atoms): from 33 s (30 k-points, light settings) to 88 s (30 k-points, spin-polarised) on 4 vCPUs (Intel Xeon), summing to 5.2 min.", "r²SCAN+rVV10 single point, 14 runs (spin-polarised, light settings): from 13 s (11 atoms, 96 k-points) to 1.8 min (44 atoms, 16 k-points) on 16 vCPUs, summing to 10 min.", "r²SCAN+rVV10 relaxation, 5 runs (spin-polarised): from 34 s (11 atoms, 30 k-points, 2 steps) to 1.8 min (11 atoms, 30 k-points, 14 steps) on 16 vCPUs, summing to 6.1 min.", "r²SCAN+rVV10 single point with band energies, 3 runs (11 atoms, spin-polarised): from 17 s (18 k-points, bands at 17 k-points) to 65 s (128 k-points, bands at 77 k-points) on 16 vCPUs, summing to 2.4 min.", "r²SCAN+rVV10+SOC single point with band energies (11 atoms, 18 k-points, bands at 17 k-points): 2.3 min on 16 vCPUs (Intel Xeon).", "Together these used 5.9 vCPU-hours."]}}